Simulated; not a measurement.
{"material": "amorphous SiO₂/largely crystalline HfO₂ with an oxide layer of 50% Ce and 50% Cs, at 3.6×10¹⁴ cations/cm²", "family": "thinner and thicker dipole layers between amorphous silica and largely crystalline hafnia", "design": {"dopant": "Ce", "codopant": "Cs", "share": 50, "cations": 4}, "added_cations_1e14_per_cm2": {"Ce": 1.81, "Cs": 1.81}, "method": "Learned potentials made this structure. NEP89 quenched the two films, and PET-MAD relaxed them, and then, with every mass set to 25 u, melted the middle of the stack at 5000 K, held it at 3200 K for 4.5 ps, cooled it to 1400 K in 9 ps and then to 100 K, and relaxed it. r²SCAN at 500 eV (PAW, Γ point, dipole correction) then relaxed it for up to 12 steps, towards 0.12 eV/Å. Atoms tagged 0 stayed where the potentials put them, and those tagged 2 moved as one body. The undoped stacks' and crystalline oxides' values were calculated beforehand in the DFT code, with the same PAW files. A threshold shift is the vacuum step of a blank, which is the same stack with a layer of HfO₂, less this stack's. The blank's layer has as many cations as this one. What HSE06 adds to the blank is taken from a blank with eight. No cell was tested for whether bonds still join the silica to the hafnia.", "check_against_measurements": "At this dose the method failed its check. With La, Al and Y, mean shifts from the blank were 0.165 V off, where predicting no shift gives 0.166, though the three came out in the measured order. From the stack with no layer, which wasn't the check's zero, they were 0.05 V off. The measured values were interpolated or scaled from other doses, and the other elements and quantities are unchecked at this one. No measured shift was compared for Ce. No measured shift was compared for Cs.", "limits": "There is no silicon channel, gate metal or fixed charge, and the layer was put at the interface by hand. The potentials have no explicit long-range electrostatics. PET-MAD's energies favour large dipoles more than r²SCAN's do, so it probably exaggerates differences between layers. The slab's free faces can set its gap. The melt's height is fixed by an assumed volume for each oxide, which the added thickness mostly repeats.", "note": "This is one small glass. Its step scatters from glass to glass by 0.6 to 1.2 V, depending on the layer, so only the mean of many is a prediction. A state's shares are as the DFT code divides it among the atoms, and another division would give other shares.", "zero_of_the_shifts": "The blank only adds HfO₂ to HfO₂, which should shift nothing, yet its vacuum step lies 0.21 ± 0.05 V from that of the stack with no layer, for an unknown cause. So the zero of these shifts is unsure by about that much, and those from the blank were mostly more negative than the measured ones.", "threshold_shift_of_all_cells_V": {"mean": -0.886, "standard_error": 0.075, "cells": 119, "mean_from_the_stack_with_no_layer": -0.658}, "r2SCAN": {"vacuum_step_hafnia_less_silica_eV": -2.043, "slab_gap_eV": 0.86, "highest_filled_state_shares": {"O": 0.93, "Si": 0.03, "Hf": 0.0, "Cs": 0.0, "Ce": 0.03}, "lowest_empty_state_shares": {"O": 0.04, "Si": 0.0, "Hf": 0.0, "Cs": 0.0, "Ce": 0.96}, "threshold_shift_V": 0.871, "largest_force_left_eV_per_angstrom": 0.119, "dopants": {"Ce": {"effective_coordination_number": 5.02, "oxygen_bond_angstrom": 2.224, "share_of_its_oxygens_on_Si": 0.64, "share_of_its_oxygens_on_Hf": 0.45}, "Cs": {"effective_coordination_number": 6.69, "oxygen_bond_angstrom": 3.146, "share_of_its_oxygens_on_Si": 0.8, "share_of_its_oxygens_on_Hf": 0.47}}, "Si_O_Si_bridges": 41, "oxygens_on_one_Si": 14, "O_O_bonds": 0}, "structure_from_the_learned_potentials": {"cell_angstrom": [10.5, 10.5, 28.0], "elements": "O Si O Si O O O Si O O Si Si O O Si Si O Si O Si O O O O O O Si O O Si Si O Si O O O O O O O O O Si O Si Si Si Si O O O O O O O O Si Si O O O O Si Si O O Si O O O O Si O O Hf O Hf O O O O O O O Hf Hf O Hf O O O O O O O O O O O Hf O Hf O O O Hf Hf O Hf O Hf O O O O Hf O O O O O Hf Hf Hf O Hf O Hf O O O O O Hf Hf O Hf Hf Hf O Hf O Hf O Cs Ce O O O O O Cs Ce", "tags": "100110101110011100010110001110011100100000011001011110001000101100111110121121111111111222122111222222212111222122212121222111112221211222211122111111111", "positions_angstrom": [[4.041, 6.674, 12.297], [8.084, 5.656, 6.451], [2.458, 1.23, 7.647], [1.361, 1.998, 11.032], [4.15, 6.216, 9.786], [4.621, 7.228, 5.356], [2.115, 2.777, 9.799], [8.967, 0.831, 7.035], [4.998, 9.064, 12.906], [6.762, 8.61, 10.786], [3.762, 2.372, 13.232], [7.81, 8.662, 6.653], [7.625, 8.585, 8.286], [8.45, 6.898, 10.29], [3.385, 7.117, 10.903], [8.02, 8.406, 9.847], [8.011, 5.58, 8.079], [2.859, 3.557, 5.618], [8.404, 7.239, 6.124], [9.752, 5.204, 14.036], [5.014, 1.647, 7.094], [9.241, 4.019, 15.008], [10.349, 2.49, 11.388], [6.356, 9.006, 6.021], [0.539, 3.223, 7.816], [4.599, 8.04, 7.819], [6.408, 2.222, 11.232], [9.303, 4.387, 9.965], [8.662, 6.41, 14.018], [5.016, 5.669, 5.77], [3.93, 6.607, 8.246], [9.286, 9.388, 10.272], [1.243, 7.363, 9.085], [1.757, 6.948, 10.611], [9.648, 1.973, 6.087], [4.716, 5.544, 7.348], [1.001, 0.46, 10.545], [10.43, 6.488, 8.803], [6.643, 5.344, 5.686], [5.637, 10.237, 8.609], [2.336, 6.854, 8.004], [2.965, 3.714, 7.23], [6.07, 1.26, 8.241], [7.671, 3.195, 11.612], [7.462, 6.876, 15.009], [10.417, 3.417, 6.297], [4.815, 8.59, 6.29], [4.048, 0.556, 15.691], [9.85, 0.458, 8.33], [5.002, 1.732, 16.338], [6.522, 7.805, 17.508], [2.386, 2.16, 12.298], [3.536, 8.688, 10.58], [3.967, 4.629, 5.023], [7.546, 1.38, 7.594], [0.984, 8.976, 8.895], [4.742, 7.596, 13.49], [3.644, 0.997, 6.505], [3.87, 9.921, 6.075], [9.304, 4.615, 6.066], [5.02, 2.448, 12.139], [1.226, 3.705, 5.314], [9.054, 5.807, 9.278], [9.231, 3.666, 11.392], [8.76, 9.914, 6.248], [3.258, 1.998, 5.258], [0.036, 10.123, 9.506], [2.859, 0.293, 16.827], [5.985, 2.212, 9.63], [9.743, 4.685, 12.51], [3.714, 0.993, 14.155], [2.073, 2.758, 8.182], [1.492, 0.194, 18.978], [3.139, 9.175, 21.155], [2.001, 6.881, 15.501], [8.398, 7.846, 19.291], [1.387, 8.061, 21.44], [1.388, 7.868, 19.272], [1.276, 8.679, 15.622], [3.956, 3.561, 14.33], [7.282, 5.68, 16.146], [2.643, 5.502, 16.906], [4.835, 2.639, 19.299], [8.317, 5.294, 18.734], [3.155, 1.412, 18.734], [3.157, 6.528, 18.807], [4.752, 0.147, 18.87], [10.138, 0.148, 22.543], [8.386, 4.246, 22.969], [4.885, 4.245, 22.977], [2.953, 2.936, 17.312], [8.389, 1.44, 22.918], [1.39, 9.5, 22.967], [4.844, 7.746, 19.378], [6.103, 6.964, 14.137], [1.434, 5.34, 19.212], [10.137, 9.176, 21.154], [8.386, 9.498, 22.969], [4.887, 6.688, 22.92], [3.139, 5.395, 22.545], [10.134, 1.398, 20.959], [3.139, 0.145, 22.546], [1.384, 6.69, 22.912], [9.857, 10.355, 17.58], [1.383, 1.441, 22.916], [10.217, 1.389, 18.834], [10.138, 6.496, 18.86], [10.156, 2.784, 17.379], [6.638, 0.146, 22.546], [3.14, 3.926, 21.155], [8.386, 2.81, 21.443], [10.177, 7.871, 17.432], [6.633, 3.927, 21.156], [3.139, 1.399, 20.963], [4.888, 9.497, 22.973], [1.303, 4.024, 17.728], [6.632, 6.649, 20.964], [1.378, 2.657, 19.32], [6.635, 9.177, 21.153], [6.908, 3.092, 17.286], [10.137, 6.648, 20.959], [8.386, 8.061, 21.443], [6.636, 5.395, 22.547], [1.28, 9.218, 17.574], [3.152, 8.063, 17.442], [8.37, 8.884, 17.439], [4.954, 9.721, 15.769], [4.999, 9.098, 17.664], [1.39, 4.248, 22.969], [3.138, 6.649, 20.962], [4.891, 1.44, 22.922], [8.371, 2.156, 19.337], [8.389, 6.687, 22.913], [8.577, 4.203, 16.9], [6.591, 6.373, 18.874], [10.138, 3.924, 21.154], [4.887, 8.059, 21.444], [1.389, 2.81, 21.442], [10.138, 5.396, 22.542], [4.913, 5.384, 18.336], [6.498, 1.606, 18.692], [7.039, 10.386, 17.763], [4.886, 2.809, 21.446], [6.636, 1.401, 20.962], [7.46, 0.804, 14.521], [5.205, 9.938, 10.85], [6.849, 0.732, 11.619], [8.024, 8.328, 15.541], [10.341, 5.332, 17.163], [3.624, 7.34, 14.637], [0.707, 5.866, 14.373], [10.465, 8.647, 12.893], [4.718, 3.89, 16.436]]}, "structure_after_r2SCAN": {"cell_angstrom": [10.5, 10.5, 28.0], "elements": "O Si O Si O O O Si O O Si Si O O Si Si O Si O Si O O O O O O Si O O Si Si O Si O O O O O O O O O Si O Si Si Si Si O O O O O O O O Si Si O O O O Si Si O O Si O O O O Si O O Hf O Hf O O O O O O O Hf Hf O Hf O O O O O O O O O O O Hf O Hf O O O Hf Hf O Hf O Hf O O O O Hf O O O O O Hf Hf Hf O Hf O Hf O O O O O Hf Hf O Hf Hf Hf O Hf O Hf O Cs Ce O O O O O Cs Ce", "tags": "100110101110011100010110001110011100100000011001011110001000101100111110121121111111111222122111222222212111222122212121222111112221211222211122111111111", "positions_angstrom": [[3.87, 6.708, 12.288], [8.084, 5.656, 6.451], [2.458, 1.23, 7.647], [1.257, 2.051, 11.011], [4.122, 6.185, 9.786], [4.621, 7.228, 5.356], [2.079, 2.784, 9.798], [8.967, 0.831, 7.035], [4.765, 9.158, 12.882], [6.773, 8.677, 10.831], [3.616, 2.476, 13.194], [7.81, 8.662, 6.653], [7.625, 8.585, 8.286], [8.419, 6.905, 10.288], [3.308, 7.108, 10.854], [7.992, 8.415, 9.852], [8.011, 5.58, 8.079], [2.859, 3.557, 5.618], [8.404, 7.239, 6.124], [9.465, 5.294, 14.024], [5.014, 1.647, 7.094], [8.869, 4.126, 14.972], [10.258, 2.541, 11.398], [6.356, 9.006, 6.021], [0.539, 3.223, 7.816], [4.599, 8.04, 7.819], [6.304, 2.257, 11.239], [9.271, 4.401, 9.957], [8.389, 6.517, 13.99], [5.016, 5.669, 5.77], [3.93, 6.607, 8.246], [9.275, 9.384, 10.254], [1.233, 7.366, 9.072], [1.696, 6.932, 10.595], [9.648, 1.973, 6.087], [4.716, 5.544, 7.348], [0.936, 0.501, 10.55], [10.43, 6.488, 8.803], [6.643, 5.344, 5.686], [5.637, 10.237, 8.609], [2.336, 6.854, 8.004], [2.965, 3.714, 7.23], [6.07, 1.26, 8.241], [7.567, 3.235, 11.587], [7.148, 6.968, 14.935], [10.417, 3.417, 6.297], [4.815, 8.59, 6.29], [3.603, 0.658, 15.702], [9.85, 0.458, 8.33], [4.521, 1.77, 16.52], [6.03, 7.883, 17.425], [2.254, 2.28, 12.286], [3.508, 8.65, 10.454], [3.967, 4.629, 5.023], [7.546, 1.38, 7.594], [0.984, 8.976, 8.895], [4.48, 7.694, 13.446], [3.644, 0.997, 6.505], [3.87, 9.921, 6.075], [9.304, 4.615, 6.066], [4.908, 2.535, 12.154], [1.226, 3.705, 5.314], [9.046, 5.828, 9.278], [9.124, 3.706, 11.386], [8.76, 9.914, 6.248], [3.258, 1.998, 5.258], [0.026, 10.116, 9.5], [2.318, 0.431, 16.721], [5.924, 2.201, 9.631], [9.558, 4.744, 12.518], [3.515, 1.128, 14.151], [2.073, 2.758, 8.182], [0.956, 0.327, 18.877], [2.589, 9.297, 21.07], [1.698, 7.068, 15.447], [7.858, 7.956, 19.219], [0.836, 8.183, 21.356], [0.871, 7.993, 19.185], [0.825, 8.8, 15.549], [3.774, 3.654, 14.318], [6.932, 5.813, 16.087], [2.165, 5.628, 16.859], [4.288, 2.78, 19.198], [7.812, 5.397, 18.686], [2.62, 1.531, 18.632], [2.627, 6.651, 18.732], [4.189, 0.249, 18.858], [9.587, 0.27, 22.458], [7.836, 4.368, 22.884], [4.335, 4.367, 22.892], [2.428, 3.056, 17.192], [7.838, 1.562, 22.833], [0.839, 9.622, 22.882], [4.319, 7.849, 19.298], [5.813, 7.01, 14.06], [0.918, 5.46, 19.143], [9.586, 9.297, 21.069], [7.835, 9.619, 22.884], [4.336, 6.81, 22.835], [2.588, 5.517, 22.46], [9.584, 1.52, 20.874], [2.589, 0.266, 22.461], [0.834, 6.811, 22.827], [9.311, 10.485, 17.498], [0.833, 1.563, 22.831], [9.679, 1.518, 18.746], [9.62, 6.611, 18.788], [9.665, 2.893, 17.296], [6.087, 0.268, 22.461], [2.589, 4.048, 21.07], [7.835, 2.932, 21.358], [9.653, 7.994, 17.368], [6.083, 4.048, 21.071], [2.588, 1.52, 20.878], [4.337, 9.618, 22.888], [0.798, 4.156, 17.641], [6.081, 6.771, 20.879], [0.853, 2.788, 19.229], [6.084, 9.299, 21.068], [6.369, 3.266, 17.194], [9.586, 6.77, 20.874], [7.835, 8.183, 21.358], [6.085, 5.516, 22.462], [0.746, 9.343, 17.488], [2.64, 8.171, 17.357], [7.858, 8.993, 17.378], [4.454, 9.795, 15.773], [4.541, 9.205, 17.663], [0.839, 4.369, 22.884], [2.588, 6.771, 20.877], [4.34, 1.561, 22.837], [7.815, 2.271, 19.221], [7.838, 6.808, 22.828], [8.112, 4.307, 16.829], [6.108, 6.479, 18.815], [9.588, 4.045, 21.069], [4.337, 8.18, 21.36], [0.838, 2.932, 21.357], [9.588, 5.517, 22.458], [4.419, 5.5, 18.267], [5.928, 1.719, 18.586], [6.477, 10.45, 17.752], [4.336, 2.93, 21.361], [6.085, 1.522, 20.877], [6.905, 0.799, 14.508], [5.126, 9.941, 10.782], [6.713, 0.78, 11.684], [7.603, 8.451, 15.47], [9.824, 5.451, 17.122], [3.331, 7.481, 14.579], [0.406, 5.946, 14.421], [9.843, 8.94, 13.048], [4.268, 3.998, 16.468]]}, "run_times": ["melt and quench of 2 cells with the learned potential PET-MAD, 64 runs (153 atoms): 3,071 to 5,132 s each on 4 vCPUs (AMD EPYC, Intel Xeon).", "r²SCAN relaxation, 125 runs (153 atoms): 310 to 4,930 s each on 16 vCPUs (AMD EPYC, Intel Xeon).", "HSE06 single point, 4 runs (153 atoms): 398 to 984 s each on 16 vCPUs (AMD EPYC, Intel Xeon).", "r²SCAN relaxation, with no result as it passed its time limit: 21,604 s on 16 vCPUs (AMD EPYC)."]}